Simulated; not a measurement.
{"formula": "TlCd(NO2)3", "space_group": "R3", "property": "phonon spectrum", "method": {"name": "harmonic phonons by finite displacements in r²SCAN", "program": "The DFT code for the forces and phonopy 4.13 for the dynamical matrices, with our own scripts for the force constants, their interpolation and the sums", "known_error": "In our tests of r²SCAN on insulators without moments, the highest optical frequency at Γ, without any longitudinal shift, was typically 1.3% from the measured one (91 crystals) and the entropy at 298 K 1.2% (62), with nine in ten within about 6 and 4%, but one soft polar mode was 30% too low. Those tests had phonopy's usual interpolation, and not this one, which hasn't been tested against measurement. It's least sure for the softest sound waves, which it can make too stiff or too soft, and so for the displacements, above all in layers, chains or molecules."}, "notes": ["The force constants are from frozen waves at 4 distinct wavevectors, on a superlattice that is at least 10 Å across.", "The LO–TO splitting is from Born charges and ε∞ found by perturbation theory with r²SCAN.", "The optical frequencies at Γ are without the shift of the longitudinal modes.", "The sums over the modes are given whether or not the crystal survives to each temperature, and leave out anharmonicity and thermal expansion.", "An instability between the calculated wavevectors could be missed, as could a weak one to a uniform strain.", "The Debye temperature is that of a Debye spectrum with the same mean frequency, and can lie far from the usual one, which rests on the sound waves.", "Wavevectors q are in the reciprocal axes of the conventional cell.", "The vibrations are calculated without spin–orbit coupling, which can shift them with such heavy atoms.", "The remaining notes are on the crystal's structure and ground state.", "The gap of an oxide of Zn, Cd, In or tetravalent Sn in r²SCAN is often half the real one.", "With spin–orbit coupling a gap in r²SCAN is usually too narrow, so it needn't be nearer the real one than the gap without."], "caution": "The crystal's structure or ground state is in some doubt; see the notes after the results.", "values": {"has_imaginary_modes": false, "highest_frequency_cm-1": 1383, "optical_frequencies_at_gamma_cm-1": [43, 43, 45, 90, 90, 100, 116, 116, 130, 130, 132, 137, 165, 174, 174, 235, 235, 256, 395, 402, 402, 855, 855, 857, 1285, 1285, 1295, 1369, 1369, 1370], "highest_longitudinal_frequency_at_gamma_cm-1": 1383, "frequencies_at_zone_boundary_cm-1": {"q = (1/2, 0, 1/2)": [29, 31, 44, 45, 53, 83, 89, 97, 110, 111, 116, 129, 133, 136, 156, 169, 183, 190, 221, 233, 244, 398, 401, 405, 855, 856, 858, 1289, 1291, 1331, 1365, 1370, 1382], "q = (0, 1/2, 1)": [29, 36, 39, 54, 82, 88, 100, 101, 106, 116, 125, 127, 141, 142, 153, 172, 182, 195, 200, 231, 247, 399, 403, 408, 855, 856, 858, 1292, 1299, 1320, 1365, 1370, 1373], "q = (0, 0, 3/2)": [33, 33, 35, 92, 92, 92, 98, 98, 118, 119, 119, 137, 137, 138, 170, 170, 179, 201, 201, 207, 261, 402, 402, 411, 855, 855, 858, 1296, 1296, 1299, 1366, 1366, 1368]}, "dispersion_cm-1": {"(ζ, 0, 0)": {"ζ = 0": [0, 0, 0, 43, 45, 53, 90, 95, 100, 116, 125, 130, 132, 137, 145, 165, 174, 184, 235, 248, 256, 395, 402, 404, 855, 856, 857, 1285, 1295, 1327, 1369, 1370, 1376], "ζ = 3/4*": [32, 35, 39, 76, 84, 89, 94, 96, 104, 109, 123, 132, 138, 144, 158, 171, 183, 193, 206, 216, 258, 400, 403, 407, 854, 856, 858, 1295, 1297, 1315, 1364, 1370, 1373], "ζ = 3/2": [29, 36, 39, 54, 82, 88, 100, 101, 106, 116, 125, 127, 141, 142, 153, 172, 182, 195, 200, 231, 247, 399, 403, 408, 855, 856, 858, 1292, 1299, 1320, 1365, 1370, 1373]}, "(ζ, ζ, 0)": {"ζ = 0": [0, 0, 0, 43, 45, 53, 90, 95, 100, 116, 125, 130, 132, 137, 145, 165, 174, 184, 235, 248, 256, 395, 402, 404, 855, 856, 857, 1285, 1295, 1327, 1369, 1370, 1376], "ζ = 1/3*": [27, 34, 40, 50, 83, 86, 94, 101, 105, 113, 120, 126, 135, 141, 152, 169, 185, 190, 210, 236, 247, 398, 403, 406, 854, 856, 858, 1291, 1301, 1321, 1366, 1370, 1374], "ζ = 1/2": [29, 36, 39, 54, 82, 88, 100, 101, 106, 116, 125, 127, 141, 142, 153, 172, 182, 195, 200, 231, 247, 399, 403, 408, 855, 856, 858, 1292, 1299, 1320, 1365, 1370, 1373]}, "(0, 0, ζ)": {"ζ = 0": [0, 0, 0, 43, 43, 58, 90, 90, 101, 116, 116, 130, 130, 137, 156, 174, 174, 178, 235, 235, 264, 395, 402, 402, 855, 855, 858, 1285, 1285, 1328, 1369, 1369, 1383], "ζ = 3/4*": [31, 32, 41, 71, 75, 85, 90, 97, 106, 108, 112, 136, 137, 141, 154, 175, 180, 193, 203, 219, 262, 400, 404, 404, 853, 856, 858, 1293, 1296, 1318, 1363, 1373, 1375], "ζ = 3/2": [33, 33, 35, 92, 92, 92, 98, 98, 118, 119, 119, 137, 137, 138, 170, 170, 179, 201, 201, 207, 261, 402, 402, 411, 855, 855, 858, 1296, 1296, 1299, 1366, 1366, 1368]}}, "density_of_states": {"bin_width_cm-1": 100, "percent_of_modes": [23, 31, 9, 3, 6, 0, 0, 0, 9, 0, 0, 0, 6, 12]}, "mean_frequency_cm-1": 437, "mean_frequency_by_element_cm-1": {"Tl": 37, "Cd": 114, "N": 709, "O": 422}, "debye_temperature_of_the_mean_frequency_K": 839, "widest_gap_cm-1": 442, "branch_groups": [{"branches": 21, "range_cm-1": [0, 264], "kinetic_energy_percent": {"O": 58, "Tl": 14, "Cd": 14, "N": 14}}, {"branches": 3, "range_cm-1": [395, 411], "kinetic_energy_percent": {"N": 68, "O": 32}}, {"branches": 3, "range_cm-1": [853, 859], "kinetic_energy_percent": {"O": 80, "N": 20}}, {"branches": 3, "range_cm-1": [1285, 1331], "kinetic_energy_percent": {"N": 61, "O": 39}}, {"branches": 3, "range_cm-1": [1363, 1383], "kinetic_energy_percent": {"N": 54, "O": 46}}], "zero_point_energy_meV_per_atom": 81.4, "vibrational_free_energy_meV_per_atom": {"50 K": 80, "100 K": 76, "200 K": 59, "298 K": 34, "600 K": -77, "1000 K": -276}, "vibrational_entropy_J_per_K_mol_atoms": {"50 K": 4.7, "100 K": 11.4, "200 K": 21.2, "298 K": 28.0, "600 K": 41.7, "1000 K": 53.3}, "isochoric_heat_capacity_J_per_K_mol_atoms": {"50 K": 6.9, "100 K": 12.1, "200 K": 16.0, "298 K": 17.9, "600 K": 21.5, "1000 K": 23.4}, "isochoric_specific_heat_at_298_K_J_per_g_K": 0.433, "mean_on_site_force_constant_N_per_m": {"Tl": 21, "Cd": 112, "N": 643, "O": 354}, "rms_displacement_along_one_axis_at_298_K_Å": {"Tl": 0.181, "Cd": 0.113, "N": 0.132, "O": 0.161}, "rms_displacement_along_one_axis_at_0_K_Å": {"Tl": 0.049, "Cd": 0.042, "N": 0.066, "O": 0.078}, "rms_displacement_by_axis_at_298_K_Å": {"Tl": {"c": 0.172, "perpendicular to c": 0.184}, "Cd": {"c": 0.11, "perpendicular to c": 0.114}, "N": {"c": 0.133, "perpendicular to c": 0.132}, "O": {"c": 0.163, "perpendicular to c": 0.16}}}, "structure": {"cell": {"a": 7.615, "c": 9.151}, "sites": [["Tl", "3a", 0, 0, 0], ["Cd", "3a", 0, 0, 0.4758], ["N", "9b", 0.1699, 0.7814, 0.32], ["O", "9b", 0.0013, 0.7671, 0.2945], ["O", "9b", 0.1119, 0.3764, 0.4265]], "relaxed_in": "r²SCAN", "starting_structure": "a calculated one from the Materials Project"}, "ground_state": {"method": "r²SCAN", "program": "dft", "energy_above_hull_meV_per_atom": 106, "magnetic_order": "none"}, "notes_on_the_results": {"notes": ["For the interpolation, each force constant, apart from the dipoles' part, which is summed by Ewald's method, is shared among its pair's periodic images, with weights that fall as the seventh power of their distance, and the shares are then adjusted to meet Born and Huang's conditions of rotational invariance and zero stress. That leaves the modes at the superlattice's own wavevectors as they were calculated.", "The zone's boundary is listed only where a wave doubles the cell. The softest mode there has 97% of its kinetic energy on Tl. Tl moves furthest.", "The dispersion's lines are in the reciprocal axes of the conventional cell, and run from Γ up to the wave that doubles the primitive cell. A point with * is interpolated, which is least sure for the lowest branches, and can make a real mode imaginary, or an imaginary one real. At ζ = 0 the longitudinal modes have their shift for that direction.", "The remaining notes are on the crystal's structure and ground state.", "Learned potentials relaxed some other structures of this formula and put them higher, and DFT didn't calculate them, so one may still be lower."]}, "run_times": {"this_property": ["r²SCAN single point, 23 runs (11 atoms, 128 k-points): 11 to 21 s each on 4 vCPUs (AMD EPYC), summing to 6.8 min.", "r²SCAN single point, 77 runs (22 atoms): from 7 s to 16 s (both of those: 64 k-points) on 16 vCPUs (AMD EPYC), summing to 15 min.", "r²SCAN DFPT permittivity and Born charges with their ground state (11 atoms, 108 k-points, further k-points of its own for the field's response): 12 s on 16 vCPUs (AMD EPYC).", "phonopy, phonon spectrum and thermal properties from given force constants (11 atoms): 3 s on 4 vCPUs (AMD EPYC).", "phonopy, phonon spectrum and thermal properties from given force constants (11 atoms): 12 s on 1 vCPU (Intel Xeon).", "phonopy, phonon density of states from given force constants (11 atoms): 4 s on 1 vCPU (Intel Xeon).", "phonopy, phonon dispersion from given force constants (11 atoms): 1 s on 1 vCPU (Intel Xeon).", "Together these used 4.5 vCPU-hours."]}}